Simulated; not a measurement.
{"formula": "ZnSnSb2", "space_group": "I-42d", "property": "Seebeck coefficient against doping and temperature", "of": {"carriers": "holes"}, "method": {"name": "Boltzmann equation at a constant relaxation time, on HSE06's bands with spin–orbit coupling, as our own script fitted them to its levels and r²SCAN's", "program": "The DFT code and BoltzTraP2 26.3.1", "known_error": "In our tests on five undoped semimetals at 300 K, it had the wrong sign in two, and missed the measured coefficients by 8 to 79 μV/K, while it gave another, Fe₂VAl, a false gap of about 1 eV. In our tests on 16 doped crystals with gaps under 1 eV in r²SCAN, it missed 66 measured coefficients by 20 μV/K in the median, and nine in ten by under 70."}, "notes": ["BoltzTraP2 interpolated the bands from 216 k-points that symmetry leaves distinct, and misses further points near the edges by about 2 meV.", "The undoped values hang on the gap, and the coefficient above all on the assumption that electrons and holes have the same relaxation time. At 300 K they hold only for a perfect crystal, since a real one's defects can outnumber so few carriers.", "Each mass is that of one parabolic band with as many holes and the same conductivity or Seebeck coefficient. Those are of the holes alone, and count the undoped crystal's own among them.", "The values without an axis are for grains of all orientations side by side.", "While one sign of carrier conducts, the coefficient depends on how the relaxation time changes with energy, and not on its length. The second set of values has scattering in proportion to the density of states, which in doped crystals missed measurements by more, nearly always falling short, and sometimes had the wrong sign.", "Doping only moves the Fermi level in the static crystal's bands, which is crude at 10²¹ per cm³. Phonon drag and polarons are left out, and whether the crystal can be so doped or so heated isn't calculated.", "The remaining notes are on the crystal's structure and ground state.", "With spin–orbit coupling a gap in r²SCAN+rVV10 is usually too narrow, so it needn't be nearer the real one than the gap without."], "caution": "Some of these results are doubtful; see the notes after them.", "values": {"seebeck_coefficient_microvolt_per_K": null}, "structure": {"cell": {"a": 6.28, "c": 12.601}, "sites": [["Zn", "4a", 0, 0, 0], ["Sn", "4b", 0, 0, 0.5], ["Sb", "8d", 0.2233, 0.25, 0.125]], "relaxed_in": "r²SCAN+rVV10", "starting_structure": "a calculated one from the Materials Project"}, "ground_state": {"method": "r²SCAN+rVV10", "program": "dft", "energy_above_hull_meV_per_atom": 0, "magnetic_order": "none"}, "notes_on_the_results": {"notes": ["The fit to HSE06's levels misses by more than our check allows. So the figures are only a guide, and aren't counted as this crystal's values.", "The bands are r²SCAN's, corrected by a fit to HSE06's own levels at 62 k-points. Near the edges the fit misses a point that is left out of it by about 44 meV, on average.", "The bands have a gap of 0.40 eV, against a gap of 0.05 eV in r²SCAN with spin–orbit coupling. HSE06 was made self-consistent on a thin k-mesh, which can widen a narrow gap by about 0.05 eV.", "Within 0.3 eV of their top, the valence bands have maxima at Γ (one valley, shared by 2 bands).", "The undoped crystal's own electrons and holes change the coefficient by 10 μV/K or more up to 10¹⁸ per cm³ at 600 K and up to 10¹⁹ at 900 K, and the second set's often at heavier doping and lower temperature too. Those values, of which some even have their sign reversed, hang on the gap, and on giving electrons and holes the same relaxation time.", "A null Seebeck coefficient at one doping is where the Fermi level would lie over 0.5 eV beyond the gap, which wasn't calculated.", "The highest power factor is sought among the dopings of 10¹⁷ to 10²¹ per cm³ that give the coefficient the carriers' own sign, and leave the Fermi level within 0.5 eV of the gap. At 600 and 900 K it is still rising at one of those limits. At 600 and 900 K its coefficient is under 100 μV/K in size, so the carriers' own conduction of heat would leave a poor thermoelectric.", "The remaining notes are on the crystal's structure and ground state.", "In r²SCAN+rVV10, a gap as narrow as this crystal's is often half the real one, or less."]}, "run_times": {"this_property": ["r²SCAN single point, 2 runs (8 atoms): 13 s (36 k-points) and 24 s (147 k-points) on 4 vCPUs (Intel Xeon).", "r²SCAN single point with band energies, 4 runs (8 atoms, 5×5×5 k-mesh): from 11 s (bands at 14 k-points) to 26 s (bands at 61 k-points) on 4 vCPUs (AMD EPYC), summing to 60 s.", "r²SCAN+SOC single point with band energies, 4 runs (8 atoms, 75 k-points): from 32 s (bands at 46 k-points) to 81 s (bands at 102 k-points) on 16 vCPUs (AMD EPYC), summing to 3.5 min.", "r²SCAN+SOC single point with band energies (8 atoms, 75 k-points, bands at 5 k-points): 63 s on 4 vCPUs (AMD EPYC).", "Gaussian-process model of a hybrid's correction to the bands, 5 runs: 1 to 2 s each on 4 vCPUs (AMD EPYC), summing to 9 s.", "HSE06+SOC single point with band energies, 4 runs (8 atoms, 16 k-points, light settings): from 4.8 min to 6.8 min (both of those: bands at 13 k-points) on 16 vCPUs (AMD EPYC), summing to 24 min.", "BoltzTraP2, band interpolation and Boltzmann transport (8 atoms, 14 bands, 216 irreducible k-points): 10 s on 4 vCPUs (AMD EPYC).", "BoltzTraP2, band interpolation and search for valleys (8 atoms, 14 bands, 216 irreducible k-points): 9 s on 4 vCPUs (AMD EPYC).", "Together these used 7.6 vCPU-hours."]}}